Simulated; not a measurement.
{"formula": "HgBeS2", "space_group": "Cm", "property": "second-order optical susceptibility", "method": {"name": "r²SCAN perturbation theory to third order, for the electrons at low frequency with the ions held", "program": "The DFT code, with our own scripts for the figures over directions", "known_error": "In our tests on CdTe, ZnGeP₂, GaAs and ZnO, whose gaps in r²SCAN are under 1.5 eV, the largest entries were 1.2, 1.2, 1.35 and 3.2 times those measured with infrared light (ZnO's by Zu et al., arXiv:2304.14532), and a smaller entry was far rougher."}, "notes": ["The response has local fields but no excitons, and keeps r²SCAN's own gap, which is about 1.5 eV on its k-mesh, though a mesh can miss the band edges.", "d is half of χ⁽²⁾, in Voigt's notation with x along a, y along b and z normal to both. Symmetry, and Kleinman's at low frequency, gives the entries that aren't listed, and all change sign in the inverted crystal.", "A powder's d is Kurtz and Perry's root mean square over orientations, which ignores phase matching. The largest d is a size, without its sign.", "The tests that give the known error had no compound of Hg.", "The values leave out spin–orbit coupling.", "The remaining notes are on the crystal's structure and ground state.", "The gap in r²SCAN is typically 20 to 30% too narrow, by our tests."], "values": {"powder_d_pm_per_V": 23.8, "largest_d_with_pump_and_harmonic_polarised_alike_pm_per_V": 46.5, "light_polarised_for_that_d": "at θ = 26° from z and φ = 180° from x", "d_pm_per_V": {"d33": 29.9, "d11": 27.4, "d13": -18.9, "d31": 13.7, "d12": -12.9, "d32": -12.2}, "refractive_indices_for_light_polarised": {"at θ = 84° from z and φ = 0° from x": 2.526, "along b": 2.546, "at θ = 6° from z and φ = 180° from x": 2.701}, "miller_ratio_pm_per_V": 0.127}, "structure": {"cell": {"a": 12.43, "b": 3.705, "c": 6.781, "beta": 98.11}, "sites": [["Hg", "2a", 0, 0, 0], ["Hg", "2a", 0.2387, 0, 0.713], ["Be", "2a", 0.4894, 0, 0.4629], ["Be", "2a", 0.7501, 0, 0.2336], ["S", "2a", 0.2088, 0, 0.075], ["S", "2a", 0.4451, 0, 0.7473], ["S", "2a", 0.66, 0, 0.4761], ["S", "2a", 0.9224, 0, 0.3217]], "relaxed_in": "r²SCAN", "starting_structure": "a calculated one from the Alexandria database"}, "ground_state": {"method": "r²SCAN", "program": "dft", "energy_above_hull_meV_per_atom": 78, "magnetic_order": "none"}, "notes_on_the_results": {"notes": ["Miller's ratio is the powder's d over the cube of the mean linear susceptibility. The run bounds its own numerical error at 0.02 pm/V in an entry of d."]}, "run_times": {"this_property": ["r²SCAN DFPT Raman tensors and χ⁽²⁾ with their ground state (8 atoms, 144 k-points, 1,183-point k-mesh for the density and further k-points of its own for the field's response): 6.2 min on 16 vCPUs (Intel Xeon)."]}}